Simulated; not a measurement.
{"formula": "La2ScSbO7", "space_group": "Imma", "property": "electric field gradients and quadrupole couplings", "method": {"name": "r²SCAN", "program": "dft", "known_error": "In our tests on 74 crystals, 83 quadrupole couplings of various elements lay typically 10% from the measured ones, and within 25% four times in five, though small ones can be far off."}, "notes": ["The gradients are for atoms at rest. Vzz is the tensor's principal value of largest size. A coupling is the size of eQVzz/h, for the isotope's tabulated quadrupole moment Q (Stone, IAEA, INDC(NDS)-0833, 2021). A site's number counts its element's sites in the structure's order.", "Spin–orbit coupling is left out, which can move the gradients at and beside Sb. In our tests it moved some heavy elements' by next to nothing, and Bi's in Bi₂Se₃ by over half.", "The remaining notes are on the crystal's structure and ground state.", "The gap in r²SCAN is typically 20 to 30% too narrow, by our tests."], "caution": "Some of these results are doubtful; see the notes after them.", "structure": {"cell": {"a": 7.535, "b": 7.59, "c": 10.664}, "sites": [["La", "4a", 0, 0, 0], ["La", "4c", 0.25, 0.25, 0.25], ["Sc", "4d", 0.25, 0.25, 0.75], ["Sb", "4b", 0, 0, 0.5], ["O", "4e", 0, 0.25, 0.1277], ["O", "4e", 0, 0.25, 0.4323], ["O", "4e", 0, 0.25, 0.8407], ["O", "16j", 0.1926, 0.0371, 0.6239]], "relaxed_in": "r²SCAN", "starting_structure": "a guess, made by putting other elements into another crystal's structure, and relaxing or resizing it with learned potentials"}, "values": {"sites": {"La1": {"Vzz_1e21_V_per_m2": -15.2, "asymmetry": 0.68, "isotope": "139La", "quadrupole_coupling_size_MHz": 75.5, "highest_NQR_line_MHz": 15.4}, "La2": {"Vzz_1e21_V_per_m2": -18.6, "asymmetry": 0.38, "isotope": "139La", "quadrupole_coupling_size_MHz": 92.7, "highest_NQR_line_MHz": 19.6}, "Sc": {"Vzz_1e21_V_per_m2": 3.21, "asymmetry": 0.95, "isotope": "45Sc", "quadrupole_coupling_size_MHz": 17.1, "highest_NQR_line_MHz": 3.3}, "Sb": {"Vzz_1e21_V_per_m2": 12.1, "asymmetry": 0.26, "Vzz_axis": "at 85° to its shortest bond (to O)", "isotope": "121Sb", "quadrupole_coupling_size_MHz": 159, "highest_NQR_line_MHz": 47.2}, "O1": {"Vzz_1e21_V_per_m2": 0.47, "asymmetry": 0.53, "isotope": "17O", "quadrupole_coupling_size_MHz": 0.294, "highest_NQR_line_MHz": 0.084}, "O2": {"Vzz_1e21_V_per_m2": 7.97, "asymmetry": 0.86, "isotope": "17O", "quadrupole_coupling_size_MHz": 4.93, "highest_NQR_line_MHz": 1.34}, "O3": {"Vzz_1e21_V_per_m2": -1.2, "asymmetry": 0.7, "isotope": "17O", "quadrupole_coupling_size_MHz": 0.742, "highest_NQR_line_MHz": 0.207}, "O4": {"Vzz_1e21_V_per_m2": 7.82, "asymmetry": 0.17, "isotope": "17O", "quadrupole_coupling_size_MHz": 4.84, "highest_NQR_line_MHz": 1.44}}}, "ground_state": {"method": "r²SCAN", "program": "dft", "energy_above_hull_meV_per_atom": 0, "magnetic_order": "none"}, "notes_on_the_results": {"notes": ["By Löwdin's projections, Sb's p orbital along the axis of Vzz holds 0.58 electrons, and the two across it 0.59 each on average. These counts move charge from anions to cations, so they compare only between sites with like neighbours, and to about 0.03 electron. In our tests an imbalance of under 0.2 electron followed the gradient poorly.", "Where the asymmetry is near 1, Vzz's sign and axis say little."]}, "run_times": {"this_property": ["r²SCAN single point with electric field gradients (22 atoms, 5×5×5 k-mesh): 22 s on 4 vCPUs (AMD EPYC).", "r²SCAN single point (22 atoms, 5×5×5 k-mesh): 32 s on 4 vCPUs (AMD EPYC).", "Together these used 3.6 vCPU-minutes."]}}